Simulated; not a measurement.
{"formula": "CaZr2TeO8", "space_group": "Cmmm", "property": "point defect", "of": {"defect": "Al on Zr's site"}, "method": {"name": "r²SCAN supercell at one k-point, searched from several starting structures in PBEsol, corrected for its size, and set against HSE06's band edges", "program": "VASP 6.6.1, with our DFT code for the band edges and the permittivity, and pydefect 0.10.1 for the correction", "known_error": "Twenty-four acceptors' levels were 0.26 eV from measured ones on average, and mostly too deep; formation energies were 0.5 eV off for Schottky and Frenkel pairs, nearly all in halides, and a like calculation of neutral oxygen vacancies was 0.8 eV off."}, "notes": ["Charges from +3 to −1 were calculated, in a supercell of 48 atoms whose images lie 9.5 Å apart. There, at one mean-value k-point, away from Γ, VASP relaxed 16 defect structures with PBEsol, and then, with r²SCAN, the best at each charge that the defect held. A relaxation stops, often at its first step in the second functional, once it is predicted to gain under 4 meV more in the first or 8 meV in the second, and that gain is counted. One that runs out of steps may have up to 50 meV left. The size correction (after Kumagai and Oba) uses a static permittivity of 15.9 to 19.2 by axis.", "The remaining notes are on the crystal's structure and ground state.", "The gap in r²SCAN is typically 20 to 30% too narrow, by our tests."], "caution": "Some of these results are doubtful; see the notes after them.", "values": {"host_band_gap_eV": 3.94, "stable_charges": [1, 0, -1], "transition_levels": [{"charges": "+1/0", "above_valence_band_eV": 1.42, "below_conduction_band_eV": 2.52}, {"charges": "0/-1", "above_valence_band_eV": 1.49, "below_conduction_band_eV": 2.45}], "formation_energy_with_fermi_level_at_valence_band_top_eV": {"+2": 1.17, "+1": 0.98, "0": 2.4, "-1": 3.89}, "formation_energy_with_fermi_level_in_mid_gap_eV": 1.92, "growth_for_these_energies": {"favours_the_defect": "most", "chemical_potentials_from_elements_at_0_K_eV": {"Al": -6.76, "Zr": -9.03}, "in_equilibrium_with": ["the phases into which the crystal would decompose, in its place", "O₂ gas at 1000 K and 1 bar", "solid ZrO₂ from the Materials Project", "solid CaZrTeO₆ from our own calculations", "solid Al₂TeO₆ (structure by analogy)", "solid Ca₅Te₃O₁₄ from the Materials Project"]}, "unpaired_electrons": {"+1": 0, "0": 1, "-1": 0}, "capture_of_a_carrier": {"charge_before": 0, "captures": "electron", "zero_phonon_line_eV": 2.45, "relaxation_energy_eV": 1.95, "mean_phonon_energy_meV": 70, "huang_rhys_factor": 27.9, "classical_barrier_to_nonradiative_capture_eV": 0.03, "emission_peak_if_radiative_eV": null, "emission_width_at_300_K_eV": null}}, "structure": {"cell": {"a": 6.759, "b": 6.889, "c": 6.605}, "sites": [["Ca", "2a", 0, 0, 0], ["Zr", "4l", 0, 0.5, 0.2442], ["Te", "2d", 0, 0, 0.5], ["O", "4i", 0, 0.3204, 0], ["O", "4j", 0, 0.285, 0.5], ["O", "8o", 0.195, 0, 0.2894]], "relaxed_in": "r²SCAN", "starting_structure": "a calculated one from the Alexandria database"}, "ground_state": {"method": "r²SCAN", "program": "our DFT code", "energy_above_hull_meV_per_atom": 63, "magnetic_order": "none"}, "notes_on_the_results": {"notes": ["Aligned by the mean electrostatic potential, HSE06's valence-band top lies 0.80 eV below r²SCAN's, and its conduction-band bottom 0.34 eV above r²SCAN's, whose gap is 2.80 eV with the supercell's settings. These values leave out spin–orbit coupling, which hardly changes the ground state's gap. Unless it is said below, a deep level stays put while those edges move, so its depth changes by that edge's shift.", "At a charge of −1, it has 6 O at 1.91 to 2.20 Å, where Zr had 6 O at 2.03 to 2.25 Å. At a charge of 0, with one unpaired electron and 91% of the atoms' spin on two O, it has 6 O at 1.95 to 2.02 Å, where Zr had 6 O at 2.03 to 2.25 Å. At a charge of +1, it has 6 O at 1.90 to 2.01 Å, where Zr had 6 O at 2.03 to 2.25 Å, and lies 0.4 Å off the site, and two O have formed a bond of 1.52 Å.", "These energies put the crystal 63 meV per atom above its competing phases of other formulas, so it is taken as level with them, which narrows the chemical potentials' range or fixes them.", "At a charge of 0 the defect can capture an electron from the conduction-band bottom, which frees 2.45 eV. The atoms then move, by 2.6 amu^½ Å in mass-weighted distance, and give 1.95 eV to phonons, so the emission peaks at 0.50 eV. Of that relaxation, 0.47 eV is the correction for the cell's size, mostly for the ions' polarisation beyond it. The motion and its forces are only those within the cell. By the forces that set off that motion, the phonons' mean energy is 70 meV, and so the Huang–Rhys factor is 28. That makes the band 0.87 eV wide at half its height in the cold, and 0.93 eV at 300 K. The two states' parabolas cross 0.03 eV up, which is the classical barrier to capture without light. Any error in HSE06's gap passes into these energies. Stiff modes rule the phonons' mean energy, so the Huang–Rhys factor is a lower bound. By these energies so much of what the capture frees goes to phonons that it would hardly give light, so its peak and width are only for information. The electron is taken from its band's edge, though by this method it first traps itself in this crystal, by 0.45 eV, which would lower the zero-phonon line by as much. In our tests in GaN, this method's emission peaks were 0.15 to 0.9 eV too low.", "O₂ is taken as no richer than at 1000 K and 1 bar, and all else is at 0 K. With the Fermi level less than 0.05 eV below the conduction-band bottom its energy is below zero, so it would form until it had pushed the Fermi level back. No growth is in equilibrium with so unstable a crystal. Its own atoms' chemical potentials are on average 0.06 eV higher than those that are used, and one element's may be many times that, which would shift the formation energies, but not the levels.", "At a charge of +2, where it isn't stable, the last carriers may be the band's own, which only so small a cell holds near the defect. The charge 0 is stable by only 0.03 eV, which is within this method's error, so it may not be stable at all. This Al has no valence electron left to give once the defect's charge is −1, so at +1 the further holes are on the host's atoms. Only the nearest neighbours are listed, so longer bonds may be left out. HSE06 often makes so wide a gap too narrow, by a few tenths of an eV or, in the widest, by over 2 eV, so levels may lie further from one edge or both than is given, and one just inside the true gap may be missed. The edges' error also passes into the formation energies of charged states, and of those with a shallow or localised carrier."]}, "run_times": {"this_property": ["Our DFT code, r²SCAN single point (12 atoms, 72 k-points): 8 s on 4 vCPUs (Intel Xeon).", "Our DFT code, HSE06 single point (12 atoms, 64 k-points): 36 s on 16 vCPUs (Intel Xeon).", "Our DFT code, r²SCAN single point with band energies (12 atoms, 108 k-points, bands at 4 k-points): 10 s on 4 vCPUs (Intel Xeon).", "Our DFT code, r²SCAN DFPT Γ-point phonons, permittivity and Born charges with their ground state (12 atoms, 72 k-points, further k-points of its own for the field's response): 27 s on 16 vCPUs (AMD EPYC).", "pydefect, finite-size charge corrections, 18 runs: 2 to 3 s each on 4 vCPUs (AMD EPYC), summing to 45 s.", "Its runs, timed or not, include those on the perfect crystal, and any on an element, but not those behind its hull of competing phases."]}}